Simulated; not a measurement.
{"formula": "Y4Al2O", "space_group": "I4/mmm", "property": "plasma frequency and Fermi velocity", "method": {"name": "r²SCAN", "program": "The DFT code and BoltzTraP2 26.3.1", "known_error": "In our tests on 28 metals, its plasma frequencies missed the measured ones by 13% in the median and were mostly too high, most of all in the magnets Fe and FeSn, at 1.7 and 2.6 times the measured."}, "notes": ["BoltzTraP2 interpolated the bands from 739 irreducible k-points. The sums over the Fermi surface are at 300 K, without spin–orbit coupling. The plasma frequency is Drude's, unscreened. All electrons are taken to have one mean free path λ, which isn't calculated. Correlations that make electrons heavier are left out."], "values": {"plasma_frequency_eV": 1.64, "rms_fermi_velocity_1e5_m_per_s": 2.88, "resistivity_times_mean_free_path_1e-16_ohm_m2": 58.4, "lowest_plasma_frequency_eV": 1.52, "highest_plasma_frequency_eV": 1.87, "resistivity_times_mean_free_path_along_best_axis_1e-16_ohm_m2": 50.6, "resistivity_times_mean_free_path_along_worst_axis_1e-16_ohm_m2": 63.3}, "structure": {"cell": {"a": 4.583, "c": 16.069}, "sites": [["Y", "4c", 0, 0.5, 0], ["Y", "4e", 0, 0, 0.1697], ["Al", "4e", 0, 0, 0.3641], ["O", "2a", 0, 0, 0]], "relaxed_in": "r²SCAN", "starting_structure": "a calculated one from the Alexandria database"}, "ground_state": {"method": "r²SCAN", "program": "dft", "energy_above_hull_meV_per_atom": 81, "magnetic_order": "none"}, "notes_on_the_results": {"notes": ["The plasma frequency is 1.52 eV in the ab plane and 1.87 along c, with a root mean square of 1.64. On their own k-mesh, these sums have 0.30 states per eV and atom at the Fermi level.", "The resistivity times λ is 63.3 × 10⁻¹⁶ Ω m² in the ab plane and 50.6 along c, with a harmonic mean of 58.4."]}, "run_times": {"this_property": ["r²SCAN single point with band energies, 2 runs (7 atoms, 288 k-points): 10 s (bands at 48 k-points) and 15 s (bands at 117 k-points) on 4 vCPUs (AMD EPYC).", "r²SCAN single point with band energies, 5 runs (7 atoms, 288 k-points): from 7 s (bands at 278 k-points) to 15 s (bands at 320 k-points) on 16 vCPUs (AMD EPYC), summing to 56 s.", "BoltzTraP2, band interpolation and Boltzmann transport, 4 runs (7 atoms, 4 bands): from 2 s (48 irreducible k-points) to 8 s (739 irreducible k-points) on 4 vCPUs (AMD EPYC), summing to 16 s.", "Together these used 18 vCPU-minutes."]}}